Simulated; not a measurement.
{"formula": "Li3GaAs2", "space_group": "Ibam", "property": "electric field gradients and quadrupole couplings", "method": {"name": "r²SCAN", "program": "dft", "known_error": "In our tests on 74 crystals, 83 quadrupole couplings of various elements lay typically 10% from the measured ones, and within 25% four times in five, though small ones can be far off."}, "notes": ["The gradients are for atoms at rest. Vzz is the tensor's principal value of largest size. A coupling is the size of eQVzz/h, for the isotope's tabulated quadrupole moment Q (Stone, IAEA, INDC(NDS)-0833, 2021). A site's number counts its element's sites in the structure's order."], "caution": "Some of these results are doubtful; see the notes after them.", "structure": {"cell": {"a": 5.407, "b": 12.939, "c": 6.175}, "sites": [["Li", "4a", 0, 0, 0.25], ["Li", "8j", 0.239, 0.1806, 0], ["Ga", "4b", 0.5, 0, 0.25], ["As", "8j", 0.2337, 0.3827, 0]], "relaxed_in": "r²SCAN", "starting_structure": "a calculated one from the Open Quantum Materials Database"}, "values": {"sites": {"Li1": {"Vzz_1e21_V_per_m2": 0.053, "asymmetry": 0.95, "isotope": "7Li", "quadrupole_coupling_size_MHz": 0.051, "highest_NQR_line_MHz": 0.029}, "Li2": {"Vzz_1e21_V_per_m2": 0.124, "asymmetry": 0.56, "isotope": "7Li", "quadrupole_coupling_size_MHz": 0.12, "highest_NQR_line_MHz": 0.063}, "Ga": {"Vzz_1e21_V_per_m2": 1.73, "asymmetry": 0.01, "isotope": "69Ga", "quadrupole_coupling_size_MHz": 7.17, "highest_NQR_line_MHz": 3.58}, "As": {"Vzz_1e21_V_per_m2": -13.8, "asymmetry": 0.3, "Vzz_axis": "at 86° to its shortest bond (to Ga)", "isotope": "75As", "quadrupole_coupling_size_MHz": 104, "highest_NQR_line_MHz": 52.5}}}, "ground_state": {"method": "r²SCAN", "program": "dft", "energy_above_hull_meV_per_atom": 59, "magnetic_order": "none"}, "notes_on_the_results": {"notes": ["By Löwdin's projections, As's p orbital along the axis of Vzz holds 1.65 electrons, and the two across it 1.32 each on average. These counts move charge from anions to cations, so they compare only between sites with like neighbours, and to about 0.03 electron. In our tests such counts followed large changes of a gradient, but not always those of about 10%.", "Where the asymmetry is near 1, Vzz's sign and axis say little.", "The remaining notes are on the crystal's structure and ground state.", "The crystal lies 59 meV per atom above another structure of this formula, one from our own calculations in space group I-42d.", "In r²SCAN, a gap as narrow as this crystal's is often half the real one, or less."]}, "run_times": {"this_property": ["r²SCAN single point with electric field gradients (12 atoms, 200 k-points): 25 s on 4 vCPUs (Intel Xeon).", "r²SCAN single point (12 atoms, 200 k-points): 36 s on 4 vCPUs (Intel Xeon).", "Together these used 4.1 vCPU-minutes."]}}